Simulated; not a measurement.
{"material": "amorphous Ge₂₃Sb₂₃Se₅₄", "nominal_atomic_percent": {"Ge": 23.0, "Sb": 23.0, "Se": 54.0}, "how_its_cells_were_made": "A learned potential (a NEP) cooled 6 melts of about 100 atoms (starting temperature 1200 K) at 0.7 K/ps, under 0.3 GPa, and another, PET-MAD, annealed them. VASP, in r²SCAN+rVV10 without spin, then relaxed each glass's atoms and volume at 0 K. The melts were cooled under a load, which was chosen to bring six trial glasses near their measured densities. So fast a quench leaves more disorder than a real glass has, and the composition may really crystallise or unmix.", "cell": "Number 1 of 6. One cell's values scatter about the glass's.", "atoms_in_the_cell": {"Ge": 22, "Sb": 22, "Se": 52}, "structure": {"method": "A learned potential's quench, last relaxed in r²SCAN+rVV10 by our DFT code.", "cubic_cell_side_angstrom": 14.185, "positions_angstrom": {"Ge": [[8.62, 14.18, 1.23], [11.74, 5.21, 7.44], [7.62, 8.0, 2.28], [1.69, 4.63, 13.08], [11.17, 7.42, 2.07], [4.45, 3.39, 0.54], [7.21, 13.1, 7.87], [2.61, 3.08, 11.4], [5.76, 9.77, 8.76], [5.4, 4.17, 3.81], [8.9, 2.88, 13.45], [5.75, 9.29, 13.86], [2.92, 3.97, 7.14], [13.56, 2.84, 5.69], [12.81, 11.6, 8.43], [0.27, 12.75, 2.2], [3.68, 0.0, 8.48], [4.71, 10.88, 10.67], [9.72, 7.18, 4.92], [1.85, 5.47, 4.16], [1.31, 7.22, 8.67], [13.58, 7.41, 0.15]], "Sb": [[3.07, 9.3, 14.06], [4.31, 6.83, 6.74], [10.63, 12.6, 0.42], [12.79, 4.96, 1.22], [8.13, 8.1, 11.38], [13.99, 0.56, 10.52], [10.64, 10.45, 5.71], [4.28, 11.78, 2.61], [7.79, 12.17, 4.39], [12.64, 0.16, 3.39], [8.46, 2.6, 8.31], [13.29, 8.96, 10.75], [6.09, 1.9, 6.12], [2.86, 0.89, 13.08], [9.47, 13.57, 12.07], [12.01, 0.97, 0.69], [9.42, 5.76, 10.21], [11.79, 5.19, 11.77], [1.02, 14.09, 7.96], [0.93, 12.33, 11.81], [11.41, 2.78, 8.63], [1.06, 9.58, 3.77]], "Se": [[6.47, 3.83, 1.71], [0.93, 6.77, 12.41], [4.51, 2.34, 8.39], [11.7, 1.55, 6.36], [7.5, 0.51, 9.6], [4.28, 6.26, 3.81], [2.95, 9.49, 11.38], [6.71, 10.36, 1.59], [4.38, 13.32, 10.6], [8.83, 13.69, 6.28], [10.6, 1.73, 11.99], [9.71, 6.5, 7.18], [9.63, 8.92, 1.15], [11.59, 7.76, 12.34], [3.04, 5.5, 9.15], [12.82, 11.86, 6.07], [3.24, 1.54, 1.38], [0.32, 2.02, 3.72], [6.51, 10.88, 12.22], [13.22, 6.14, 9.1], [10.47, 4.98, 14.02], [4.88, 2.81, 12.41], [0.41, 13.83, 14.17], [6.97, 14.15, 2.94], [13.95, 10.49, 1.69], [12.89, 5.09, 5.35], [3.55, 9.32, 2.96], [4.23, 9.44, 7.0], [9.66, 2.13, 1.62], [7.36, 0.27, 13.4], [7.94, 8.7, 4.78], [2.03, 12.85, 3.76], [0.71, 7.16, 2.71], [1.79, 7.17, 6.1], [11.81, 8.41, 4.53], [7.66, 3.89, 10.4], [7.83, 10.88, 8.36], [11.9, 13.52, 9.56], [9.62, 5.68, 3.16], [12.98, 11.01, 12.38], [5.0, 13.03, 6.82], [11.5, 9.71, 8.98], [6.72, 7.15, 13.33], [4.1, 2.27, 4.44], [0.93, 11.37, 8.99], [14.03, 3.33, 13.82], [10.18, 11.8, 3.51], [0.77, 2.79, 7.7], [6.38, 7.62, 9.47], [3.12, 5.32, 0.7], [3.46, 11.87, 0.15], [7.02, 4.25, 5.53]]}}, "density": {"method": "The volume that VASP's r²SCAN+rVV10 gave after the learned potential's quench.", "known_error": "It was about 4% under the measured density in 32 chalcogenide glasses and films.", "g_per_cm3": 4.88}, "thermal_conductivity": {"method": "Calculated by the harmonic theory of Allen and Feldman, in r²SCAN+rVV10 without spin, by our plane-wave PAW DFT code. That relaxed the cell's atoms again at its volume, to 0.003 eV/Å, and found its force constants by perturbation theory, at 300 eV and Γ. They were interpolated to 4×4×4 wavevectors, with the long-ranged forces of the Born charges. A mode's diffusivity sums its couplings to the others by the heat flux, and we gave that sum's delta function a Gaussian's standard deviation of 0.38 meV, which is four spacings of the lower half of the modes. The modes have Bose–Einstein statistics, and the structure is frozen at every temperature. Anharmonicity, the long free paths of sound waves, any electrons' heat and a film's interfaces are left out.", "known_error": "It usually reads low, and it failed its check on changes. For about 35 chalcogenide glasses and films at room temperature, it gave a median of about 0.75 of the measured value, and 0.6 to 1.15 for eight in ten. Most bulk selenides read about 0.7, as did Ge₂Sb₂Te₅, the best-measured film, while one laboratory's films and two Te-rich glasses mostly read high. It followed the changes among bulk Ge–Ga–Se glasses, but among like tellurides it did worse than assuming none. Other temperatures are unchecked, and many such glasses soften or crystallise below 600 K.", "at_300_k_w_per_m_k": 0.148, "along_x_y_and_z_at_300_k_w_per_m_k": [0.136, 0.152, 0.157], "by_temperature_w_per_m_k": {"100 K": 0.135, "150 K": 0.143, "200 K": 0.146, "250 K": 0.147, "300 K": 0.148, "400 K": 0.149, "500 K": 0.15, "600 K": 0.15}}, "dielectric_response": {"method": "Perturbation theory in r²SCAN+rVV10 by our DFT code, on one shifted k-point, with the ions' part from the harmonic modes at Γ. One soft mode can dominate that part in a cell.", "known_error": "These weren't checked against measurements, and defect levels in a quenched cell's gap can inflate them. In 99 chalcogenide cells the electronic constant was a median 6% above that of a method in VASP, and the static one 9%. In this cell, the program warned that the k-points may be too few for this response.", "electronic_dielectric_constant": 10.3, "static_dielectric_constant": 21.0, "mean_born_charges_e": {"Ge": 2.18, "Sb": 2.07, "Se": -1.8}}, "run_times": ["r²SCAN+rVV10 relaxation, perturbation theory with a field and Allen–Feldman sums in our DFT code (96 atoms): 982 s on 16 vCPUs (AMD EPYC)."]}